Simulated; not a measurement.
{"formula": "YHfNi2P2", "space_group": "P6_3/mmc", "property": "electric field gradients and quadrupole couplings", "method": {"name": "r²SCAN", "program": "dft", "known_error": "In our tests on 74 crystals, 83 quadrupole couplings of various elements lay typically 10% from the measured ones, and within 25% four times in five, though small ones can be far off."}, "notes": ["Spin–orbit coupling is left out, which can move the gradients at and beside Hf. In our tests it moved some heavy elements' by next to nothing, and Bi's in Bi₂Se₃ by over half."], "caution": "Some of these results are doubtful; see the notes after them.", "values": {"sites": null}, "structure": {"cell": {"a": 3.777, "c": 15.14}, "sites": [["Y", "2b", 0, 0, 0.25], ["Hf", "2a", 0, 0, 0], ["Ni", "4f", "1/3", "2/3", 0.1131], ["P", "4f", "1/3", "2/3", 0.6187]], "relaxed_in": "r²SCAN", "starting_structure": "a calculated one, made by putting other elements into a structure from the Materials Project or the Crystallography Open Database and relaxing it with the learned potential PET-OMat"}, "ground_state": {"method": "r²SCAN", "program": "dft", "energy_above_hull_meV_per_atom": 5, "magnetic_order": "none"}, "notes_on_the_results": {"notes": ["The gradients are for atoms at rest. Vzz is the tensor's principal value of largest size, in 10²¹ V/m², and η its asymmetry. C_Q is the size of eQVzz/h, for ¹⁷⁷Hf, which has spin 7/2 and Q = +3370 mb (Stone, IAEA, INDC(NDS)-0833, 2021). None is given as a value, since a gradient at Hf didn't settle.", "The gradient at Hf didn't settle, since its Vzz of about +0.22 changes by 0.08 on a coarser mesh of k-points.", "Vzz at other sites: Y +1.29, Ni +1.78, P +1.15.", "At another element's site that isn't called unsure, a coarser mesh of k-points may change the gradient by up to a quarter, or by 0.04 × 10²¹ V/m² where it is small."]}, "run_times": {"this_property": ["r²SCAN single point with electric field gradients (12 atoms, 1,445 k-points): 12 s on 16 vCPUs (AMD EPYC).", "r²SCAN single point with electric field gradients (12 atoms, 676 k-points): 21 s on 4 vCPUs (AMD EPYC).", "Together these used 4.6 vCPU-minutes."]}}